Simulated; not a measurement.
{"formula": "Rb6InP3S14", "space_group": "C2/c", "property": "point defect", "of": {"defect": "Br on S's site", "site": ["S", "8f", 0.075, 0.0473, 0.3519]}, "method": {"name": "HSE06 supercell at one k-point, with the atoms held where r²SCAN+rVV10 left them after a search in PBEsol, and corrected for its size", "program": "VASP 6.6.1, with our DFT code for the band gap and the permittivities, and pydefect 0.10.1 for the correction"}, "notes": ["Only the nearest neighbours are listed, so longer bonds may be left out.", "The remaining notes are on the crystal's structure and ground state.", "The gap in r²SCAN+rVV10 is typically 20 to 30% too narrow, by our tests."], "caution": "Some of these results are doubtful; see the notes after them.", "structure": {"cell": {"a": 19.552, "b": 10.961, "c": 12.952, "beta": 107.24}, "sites": [["Rb", "8f", 0.0932, 0.118, 0.0877], ["Rb", "8f", 0.1171, 0.3183, 0.4891], ["Rb", "8f", 0.215, 0.1143, 0.852], ["In", "4e", 0, 0.632, 0.25], ["P", "4e", 0, 0.943, 0.25], ["P", "8f", 0.1938, 0.4678, 0.8294], ["S", "8f", 0.0435, 0.1756, 0.66], ["S", "8f", 0.0428, 0.4803, 0.1288], ["S", "8f", 0.075, 0.0473, 0.3519], ["S", "8f", 0.1257, 0.3921, 0.239], ["S", "8f", 0.1302, 0.3747, 0.9052], ["S", "8f", 0.2325, 0.3621, 0.7343], ["S", "8f", 0.233, 0.0707, 0.5667]], "relaxed_in": "r²SCAN+rVV10", "starting_structure": "a measured one from the Crystallography Open Database"}, "values": {"host_band_gap_eV": 3.06, "stable_charges": [1, 0, -1], "transition_levels": [{"charges": "+1/0", "above_valence_band_eV": 1.66, "below_conduction_band_eV": 1.4}, {"charges": "0/-1", "above_valence_band_eV": 1.72, "below_conduction_band_eV": 1.34}]}, "ground_state": {"method": "r²SCAN+rVV10", "program": "our DFT code", "energy_above_hull_meV_per_atom": 0, "magnetic_order": "none"}, "notes_on_the_results": {"notes": ["Charges from +1 to −1 were calculated, in a supercell of 48 atoms whose images lie 11.0 Å apart. There, at one mean-value k-point, away from Γ, VASP relaxed 14 defect structures with PBEsol, and then, with r²SCAN+rVV10, the best at each charge that the defect held. A relaxation stops, often at its first step in the second functional, once it is predicted to gain under 4 meV more in the first or 8 meV in the second, and that gain is counted. One that runs out of steps may have up to 50 meV left. The size correction (after Kumagai and Oba) uses a static permittivity of 6.1 to 8.3 by axis. Of three sites it is on the one that is lowest at a charge of +1, by 0.51 and 1.21 eV in PBEsol. Its other charges were started only there, and on another site its levels may differ. Of the seven sites that S has, only three were calculated.", "VASP then ran HSE06 on three of the defect's structures and on the perfect cell, with the atoms held. Those are the states that were stable in r²SCAN or might become so, and the hybrid hasn't tested any other charge. The valence-band top is the perfect cell's highest level, moved by r²SCAN's step from its k-point to the true top, and the gap of 3.1 eV is HSE06's by our DFT code.", "As the Fermi level rises through the gap, the defect's charge goes from +1 to 0, then −1. (+1/0) lies 1.66 eV above the valence-band top and 1.40 eV below the conduction-band bottom. (0/−1) lies 1.72 eV above the valence-band top and 1.34 eV below the conduction-band bottom.", "Counting from the valence-band top, the study from r²SCAN+rVV10's energies, in the same gap, has (+1/0) at 1.53 eV; (0/−1) at 1.80 eV.", "At a charge of +1, it has 1 P at 2.37 Å, where S had 1 P at 2.01 Å. At a charge of 0, with one unpaired electron and 56% of the atoms' spin on one P and one Br, it has 1 P at 2.87 Å, 3 Rb at 3.21 to 3.49 Å and 1 S at 3.37 Å, where S had 1 P at 2.01 Å, 2 Rb at 3.26 to 3.68 Å and 1 S at 3.50 Å, and lies 0.5 Å off the site. At a charge of −1, it has 1 P at 3.09 Å, 4 Rb at 3.13 to 3.43 Å and 3 S at 3.32 to 3.71 Å, where S had 1 P at 2.01 Å, 2 Rb at 3.26 to 3.48 Å and 3 S at 3.31 to 3.50 Å, and lies 0.8 Å off the site, and one S atom has moved 1.1 Å away from the defect's site.", "The charge 0 is stable by only 0.03 eV, which is within this method's error, so it may not be stable at all. HSE06 often makes so wide a gap too narrow, by a few tenths of an eV or, in the widest, by over 2 eV, so levels may lie further from one edge or both than is given, and one just inside the true gap may be missed."], "on_the_method": {"known_error": "Twenty donors' levels were 0.13 eV from measured ones on average, but the eight deeper than 0.1 eV were 0.3 off and the worst 1.2."}}, "run_times": {"this_property": ["Our DFT code, r²SCAN single point, 2 runs (48 atoms): 12 s (15 k-points) and 24 s (30 k-points) on 16 vCPUs (AMD EPYC).", "Our DFT code, r²SCAN single point with band energies, 4 runs (48 atoms): from 16 s (15 k-points, bands at 6 k-points) to 37 s (18 k-points, bands at 4 k-points) on 16 vCPUs, summing to 1.8 min.", "Our DFT code, HSE06 single point with band energies (48 atoms, 4 k-points, bands at 1 k-point): 5.2 min on 32 vCPUs (Intel Xeon).", "Our DFT code, r²SCAN DFPT Γ-point phonons, permittivity and Born charges with their ground state (48 atoms, 15 k-points, further k-points of its own for the field's response): 9.5 min on 16 vCPUs (Intel Xeon).", "pydefect, finite-size charge corrections, 15 runs: 2 to 3 s each on 4 vCPUs, summing to 39 s.", "Its runs, timed or not, include those on the perfect crystal, and the semilocal search for the defect's structures."]}}